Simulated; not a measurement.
{"formula": "K2(PF6)F2", "space_group": "C2/m", "property": "magnetic ground state among collinear orders", "method": {"name": "r²SCAN", "program": "dft", "known_error": "On insulators without a U in our tests, it told rightly whether a magnet has a net moment or is an antiferromagnet in 124 of 135, missed measured ordered moments by 0.4 μB on average, and gave an order to 9 of 22 that really have none. Its competing phases and elements may have used any of our builds. Put on one zero, their energies agreed within 0.13 meV per atom in nine of ten, but about one magnetic run in fifty ended in another state."}, "notes": ["The moments are spins alone, and a site's is that within a sphere whose radius is about 0.4 of its atom's shortest bond.", "A label such as F2 counts that element's sites, in the structure's order.", "Where the moments lie on non-metals, the gap in r²SCAN can be far narrower than a hybrid functional's."], "caution": "Some of these results are doubtful; see the notes after them.", "values": {"magnetic_order": "ferromagnetic", "kind_of_order_is_decided_in_this_method": false, "net_moment_μB_per_formula_unit": 1.0, "magnetisation_T": 0.066, "site_moments_μB": {"F2": 0.48}, "list_of_orders": [{"order": "parallel spins", "energy_meV_per_magnetic_atom": 0}, {"order": "spins opposed in none of the F2–F2 pairs at 3.79 Å and half at 5.27 Å", "energy_meV_per_magnetic_atom": 0.0}, {"order": "spins opposed in none of the F2–F2 pairs at 3.79 Å and all at 5.27 Å", "energy_meV_per_magnetic_atom": 0.0}, {"order": "spins opposed in all of the F2–F2 pairs at 3.79 Å and all at 5.27 Å", "energy_meV_per_magnetic_atom": 0.1}]}, "structure": {"cell": {"a": 10.48, "b": 7.6, "c": 4.867, "beta": 113.68}, "sites": [["K", "4i", 0.324, 0, 0.701], ["P", "2a", 0, 0, 0], ["F", "4i", 0.0954, 0, 0.812], ["F", "4i", 0.4256, 0, 0.2958], ["F", "8j", 0.0988, 0.1508, 0.2196]], "relaxed_in": "r²SCAN", "starting_structure": "a calculated one from the Alexandria database"}, "ground_state": {"method": "r²SCAN", "program": "dft", "energy_above_hull_meV_per_atom": 38}, "notes_on_the_results": {"notes": ["By their coarse meshes of k-points, the list's energies can be several meV off.", "The lowest orders that were compared lie within 1 meV per magnetic atom of each other, so in this method the crystal would order only below about 10 K, if at all, unless other pairs of spins couple more strongly.", "The magnetic order is undecided, since the lowest states are too close to rank with confidence. One of them has opposed spins and no net moment, and the values are for another.", "This is the lowest state found from 13 collinear starts. The list's distances and energies, per magnetic atom, are from rougher runs with fewer k-points, on the structure relaxed from parallel spins. With the full k-points, and relaxed only where that promised a gain, the best other state lies within 0.1 meV per magnetic atom of it. The list leaves out further states, from +0.1 up. The atoms that count as magnetic here are 1/4 of the F."]}}